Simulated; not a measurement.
{"pair": "Cd–Sn", "atomic_numbers": [48, 50], "series": ["Short-range repulsion between Cd and another atom", "Short-range repulsion between Sn and another atom"], "about": "The energy of two neutral atoms as they're pushed together, over that of the separate atoms in the same method. It sets how an ion scatters and slows in plasma etching, sputtering and implantation. Each value is that of the lowest electronic state found with the nuclei at rest. A real collision can be too fast to stay in that state, and can eject electrons, and in a solid the neighbours change the last few eV.", "method": "All-electron calculations in PySCF, spin-unrestricted, with scalar relativity (spin-free X2C), Gaussian nuclei, density fitting and no spin–orbit coupling. The basis is Dyall's uncontracted all-electron triple-zeta one, to which we added even-tempered diffuse functions, and d and f functions in its gaps. It has no counterpoise correction. Of the functionals, r²SCAN is the main one, and only ωB97M-V has a term for dispersion.", "search": "At each distance r²SCAN searched the spins and the numbers of filled σ, π, δ and φ orbitals, in the like double-zeta basis, with real orbitals and the symmetry C2v. It moved one electron at a time, tried the neighbouring distances' configurations and orbitals, and tried opposite spins on the two atoms. The other methods ranked up to twelve of its configurations within 2 eV of its lowest, in that basis. Its own lowest few and each of theirs were then run in the triple-zeta basis, where each method gives its lowest. They all start from r²SCAN's orbitals, so they can miss a state that it puts higher or lacks, as where Hartree–Fock would part the two spins further, or slide into another of the same symmetry. No solution's stability was tested, so one may be a saddle point, and too high. For each free atom, up to eight within 2 eV were run in every method. A d-block atom was also run from every high-spin filling of its s and d orbitals, and of their hybrids. Under about 100 eV, Hartree–Fock then made a like search of its own for the pair, and gives the lower of its two results. MP2 and CCSD(T) weren't run on that search's states.", "correlated_methods": "CCSD(T) is unrestricted MP2 in the triple-zeta basis, plus the difference between CCSD(T) and MP2 in the double-zeta one, without its highest empty orbitals. For the pair it's the lowest over the configurations that are lowest in r²SCAN, ωB97M-V or MP2. A run with an amplitude over 0.6 has broken down, and isn't counted, for the pair or for an atom. CCSD(T) also needs the same Hartree–Fock determinant in both bases. So under 100 eV it isn't given where a jump in the difference between their MP2 correlation energies suggests otherwise, as at about 0.2% of points. MP2 and CCSD(T) correlate the outer 26 of the 98 electrons, and are given only at distances where a gap still lies between those and the rest. In MP2 tests of four heavy pairs that freeze shallow shells, that raised the repulsion by up to 4% at 20 to 110 eV, and by up to 16% at a few eV.", "formulas": "ZBL, Kr–C and Molière aren't calculations of this pair. They're the general screened Coulomb formulas that simulators of sputtering and implantation use, with the last two on Firsov's screening length, as in SDTrimSP's manual (Mutzke et al., report IPP 2019-02).", "numerical_checks": "A sample of 89 pairs was searched again, about twice as widely. Atoms with open d shells are the hardest to search, and there is one such atom in 39 of those pairs, and two in 14. Of the sample's 1845 distances, the second search was over 0.05 eV lower at 5 (at worst by 0.08 eV, for Mg–La at 2.2 Å, or 4% of its energy of 2.11 eV), and the first at 4 (at worst by 0.12 eV, for Br–Zr at 2 Å, or 7.1% of its energy of -1.67 eV). At 24 test geometries of 12 pairs, a much finer grid, exact integrals on the same density, and dropping fewer nearly dependent functions each moved r²SCAN's repulsion by at most 0.004 eV, and at most 0.7%.", "lab_check": "This sort of pair hasn't been checked against measurements, which we have only for pairs of noble gases. Pairs of noble gases missed our check against 26 curves of 14 pairs, which were fitted to the scattering of fast beams between 1954 and 1974, and mostly come from one review (Leonas, Sov. Phys. Usp. 15, 266 (1973)). At the middles of those curves, from 0.4 to 78 eV, r²SCAN's closest approach is off by a mean 5.4% (the mark was 5%, the signed mean is +3.7% and the worst 13%), CCSD(T)'s by 5.4% and the ZBL formula's by 9.7%. In its changes between pairs, of a mean 0.61 Å, r²SCAN is off by 21% (the mark was a third), with the right sign in 219 of the 222 over 0.1 Å.", "free_atoms_in_r²SCAN": {"Cd": {"spin": 0, "highest_filled_level_eV": -5.84}, "Sn": {"spin": 2, "highest_filled_level_eV": -4.41}}, "energies_eV": [{"distance_Å": 0.35, "r²SCAN": 9056.8, "LDA": 9030.1, "PBE0": 9050.7, "ωB97M-V": 9056.4, "Hartree–Fock": 9072.7, "ZBL": 9276.0, "Kr–C": 8602.3, "Molière": 9698.9}, {"distance_Å": 0.4, "r²SCAN": 6272.4, "LDA": 6250.8, "PBE0": 6268.2, "ωB97M-V": 6272.8, "Hartree–Fock": 6287.0, "ZBL": 6401.1, "Kr–C": 5898.2, "Molière": 6953.9}, {"distance_Å": 0.45, "r²SCAN": 4549.7, "LDA": 4531.8, "PBE0": 4546.9, "ωB97M-V": 4550.8, "Hartree–Fock": 4564.5, "ZBL": 4541.8, "Kr–C": 4152.3, "Molière": 5093.2}, {"distance_Å": 0.5, "r²SCAN": 3392.0, "LDA": 3376.3, "PBE0": 3390.3, "ωB97M-V": 3393.8, "Hartree–Fock": 3408.1, "ZBL": 3296.0, "Kr–C": 2987.8, "Molière": 3789.3}, {"distance_Å": 0.6, "r²SCAN": 1932.1, "LDA": 1918.5, "PBE0": 1930.1, "ωB97M-V": 1933.2, "Hartree–Fock": 1947.2, "ZBL": 1829.5, "Kr–C": 1629.9, "Molière": 2168.3}, {"distance_Å": 0.7, "r²SCAN": 1113.3, "LDA": 1103.5, "PBE0": 1112.5, "ωB97M-V": 1115.1, "Hartree–Fock": 1126.6, "ZBL": 1070.3, "Kr–C": 937.6, "Molière": 1279.6}, {"distance_Å": 0.8, "r²SCAN": 671.6, "LDA": 664.7, "PBE0": 671.5, "ωB97M-V": 673.4, "Hartree–Fock": 681.8, "ZBL": 651.2, "Kr–C": 560.5, "Molière": 771.5}, {"distance_Å": 0.9, "r²SCAN": 423.9, "LDA": 418.7, "PBE0": 423.9, "ωB97M-V": 425.3, "Hartree–Fock": 431.3, "MP2": 426.2, "CCSD(T)": 427.5, "ZBL": 408.7, "Kr–C": 344.6, "Molière": 472.7}, {"distance_Å": 1.0, "r²SCAN": 275.7, "LDA": 271.4, "PBE0": 275.7, "ωB97M-V": 276.8, "Hartree–Fock": 281.7, "MP2": 277.2, "CCSD(T)": 278.3, "ZBL": 263.2, "Kr–C": 216.3, "Molière": 293.3}, {"distance_Å": 1.1, "r²SCAN": 181.0, "LDA": 177.4, "PBE0": 181.2, "ωB97M-V": 182.0, "Hartree–Fock": 186.7, "MP2": 181.5, "CCSD(T)": 182.9, "ZBL": 173.4, "Kr–C": 137.9, "Molière": 183.8}, {"distance_Å": 1.2, "r²SCAN": 116.8, "LDA": 114.2, "PBE0": 117.0, "ωB97M-V": 117.7, "Hartree–Fock": 120.6, "MP2": 117.0, "CCSD(T)": 118.0, "ZBL": 116.5, "Kr–C": 88.98, "Molière": 116.2}, {"distance_Å": 1.3, "r²SCAN": 75.33, "LDA": 73.27, "PBE0": 75.6, "ωB97M-V": 76.14, "Hartree–Fock": 78.39, "MP2": 75.12, "CCSD(T)": 75.99, "ZBL": 79.75, "Kr–C": 57.94, "Molière": 73.92}, {"distance_Å": 1.4, "r²SCAN": 48.68, "LDA": 47.03, "PBE0": 49.01, "ωB97M-V": 49.43, "Hartree–Fock": 51.28, "MP2": 48.37, "CCSD(T)": 49.15, "ZBL": 55.51, "Kr–C": 38.01, "Molière": 47.32}, {"distance_Å": 1.5, "r²SCAN": 31.6, "LDA": 30.23, "PBE0": 31.96, "ωB97M-V": 32.3, "Hartree–Fock": 33.92, "MP2": 31.28, "CCSD(T)": 31.98, "ZBL": 39.23, "Kr–C": 25.09, "Molière": 30.45}, {"distance_Å": 1.6, "r²SCAN": 20.52, "LDA": 19.35, "PBE0": 20.89, "ωB97M-V": 21.18, "Hartree–Fock": 22.67, "MP2": 20.26, "CCSD(T)": 20.87, "ZBL": 28.11, "Kr–C": 16.65, "Molière": 19.68}, {"distance_Å": 1.8, "r²SCAN": 8.453, "LDA": 7.561, "PBE0": 8.798, "ωB97M-V": 9.028, "Hartree–Fock": 10.31, "MP2": 8.424, "CCSD(T)": 8.798, "ZBL": 14.95, "Kr–C": 7.418, "Molière": 8.313}, {"distance_Å": 2.0, "r²SCAN": 3.09, "LDA": 2.396, "PBE0": 3.386, "ωB97M-V": 3.587, "Hartree–Fock": 4.652, "MP2": 3.309, "CCSD(T)": 3.458, "ZBL": 8.272, "Kr–C": 3.349, "Molière": 3.556}, {"distance_Å": 2.2, "r²SCAN": 0.686, "LDA": 0.145, "PBE0": 0.929, "ωB97M-V": 1.117, "Hartree–Fock": 1.95, "MP2": 1.059, "CCSD(T)": 1.057, "ZBL": 4.716, "Kr–C": 1.528, "Molière": 1.536}, {"distance_Å": 2.4, "r²SCAN": -0.342, "LDA": -0.766, "PBE0": -0.147, "ωB97M-V": 0.031, "Hartree–Fock": 0.66, "MP2": 0.1, "CCSD(T)": 0.012, "ZBL": 2.75, "Kr–C": 0.703, "Molière": 0.669}, {"distance_Å": 2.6, "r²SCAN": -0.713, "LDA": -1.049, "PBE0": -0.558, "ωB97M-V": -0.394, "Hartree–Fock": 0.08, "MP2": -0.261, "CCSD(T)": -0.39, "ZBL": 1.631, "Kr–C": 0.326, "Molière": 0.294}], "closest_approach": {"about": "The turning point of a head-on collision with that energy in the centre-of-mass frame, by interpolating each method's energies.", "values": [{"energy_eV": 1, "distance_Å": {"r²SCAN": 2.162, "LDA": 2.102, "PBE0": 2.191, "ωB97M-V": 2.215, "Hartree–Fock": 2.333, "MP2": 2.208, "CCSD(T)": 2.207, "ZBL": 2.792, "Kr–C": 2.309, "Molière": 2.303}, "formulas'_errors_in_%_of_r²SCAN's_distance": {"ZBL": 29.2, "Kr–C": 6.8, "Molière": 6.5}, "of_the_methods_but_Hartree–Fock": {"spread_in_%_of_r²SCAN's_distance": 5.2, "against_ZBL": "all stop the atoms closer together"}}, {"energy_eV": 3, "distance_Å": {"r²SCAN": 2.005, "LDA": 1.966, "PBE0": 2.023, "ωB97M-V": 2.035, "Hartree–Fock": 2.105, "MP2": 2.019, "CCSD(T)": 2.028, "ZBL": 2.367, "Kr–C": 2.028, "Molière": 2.04}, "formulas'_errors_in_%_of_r²SCAN's_distance": {"ZBL": 18.1, "Kr–C": 1.1, "Molière": 1.8}, "of_the_methods_but_Hartree–Fock": {"spread_in_%_of_r²SCAN's_distance": 3.5, "against_ZBL": "all stop the atoms closer together"}}, {"energy_eV": 10, "distance_Å": {"r²SCAN": 1.763, "LDA": 1.743, "PBE0": 1.771, "ωB97M-V": 1.776, "Hartree–Fock": 1.808, "MP2": 1.761, "CCSD(T)": 1.771, "ZBL": 1.935, "Kr–C": 1.726, "Molière": 1.757}, "formulas'_errors_in_%_of_r²SCAN's_distance": {"ZBL": 9.7, "Kr–C": -2.1, "Molière": -0.4}, "of_the_methods_but_Hartree–Fock": {"spread_in_%_of_r²SCAN's_distance": 1.9, "against_ZBL": "all stop the atoms closer together"}}, {"energy_eV": 30, "distance_Å": {"r²SCAN": 1.512, "LDA": 1.502, "PBE0": 1.515, "ωB97M-V": 1.517, "Hartree–Fock": 1.53, "MP2": 1.51, "CCSD(T)": 1.515, "ZBL": 1.58, "Kr–C": 1.457, "Molière": 1.503}, "formulas'_errors_in_%_of_r²SCAN's_distance": {"ZBL": 4.5, "Kr–C": -3.7, "Molière": -0.6}, "of_the_methods_but_Hartree–Fock": {"spread_in_%_of_r²SCAN's_distance": 1.0, "against_ZBL": "all stop the atoms closer together"}}, {"energy_eV": 100, "distance_Å": {"r²SCAN": 1.235, "LDA": 1.23, "PBE0": 1.236, "ωB97M-V": 1.237, "Hartree–Fock": 1.243, "MP2": 1.235, "CCSD(T)": 1.238, "ZBL": 1.24, "Kr–C": 1.173, "Molière": 1.233}, "formulas'_errors_in_%_of_r²SCAN's_distance": {"ZBL": 0.3, "Kr–C": -5.0, "Molière": -0.2}, "of_the_methods_but_Hartree–Fock": {"spread_in_%_of_r²SCAN's_distance": 0.6, "against_ZBL": "all stop the atoms closer together"}}, {"energy_eV": 300, "distance_Å": {"r²SCAN": 0.98, "LDA": 0.977, "PBE0": 0.98, "ωB97M-V": 0.981, "Hartree–Fock": 0.985, "MP2": 0.981, "CCSD(T)": 0.982, "ZBL": 0.97, "Kr–C": 0.929, "Molière": 0.995}, "formulas'_errors_in_%_of_r²SCAN's_distance": {"ZBL": -1.1, "Kr–C": -5.2, "Molière": 1.5}, "of_the_methods_but_Hartree–Fock": {"spread_in_%_of_r²SCAN's_distance": 0.6, "against_ZBL": "all stop the atoms farther apart"}}, {"energy_eV": 1000, "distance_Å": {"r²SCAN": 0.721, "LDA": 0.719, "PBE0": 0.72, "ωB97M-V": 0.721, "Hartree–Fock": 0.723, "ZBL": 0.713, "Kr–C": 0.688, "Molière": 0.748}, "formulas'_errors_in_%_of_r²SCAN's_distance": {"ZBL": -1.0, "Kr–C": -4.5, "Molière": 3.8}, "of_the_methods_but_Hartree–Fock": {"spread_in_%_of_r²SCAN's_distance": 0.3, "against_ZBL": "all stop the atoms farther apart"}}, {"energy_eV": 3000, "distance_Å": {"r²SCAN": 0.521, "LDA": 0.52, "PBE0": 0.521, "ωB97M-V": 0.521, "Hartree–Fock": 0.522, "ZBL": 0.515, "Kr–C": 0.4994, "Molière": 0.541}, "formulas'_errors_in_%_of_r²SCAN's_distance": {"ZBL": -1.2, "Kr–C": -4.2, "Molière": 3.8}, "of_the_methods_but_Hartree–Fock": {"spread_in_%_of_r²SCAN's_distance": 0.2, "against_ZBL": "all stop the atoms farther apart"}}]}, "momentum_transfer_cross_section": {"about": "The classical scattering integral of 1 − cos θ over the impact area, at that energy in the centre-of-mass frame, by our own quadrature. A calculated curve counts only where it's positive, so the pair's attraction is left out. The nuclear stopping is the energy that the moving atom loses to one at rest, integrated over the impact area, and so is that area times half its loss in a head-on collision. It's for the elements' mean masses, and leaves out electronic stopping.", "values": [{"energy_eV": 100, "area_Å²": {"r²SCAN": 5.44, "LDA": 5.39, "PBE0": 5.44, "ωB97M-V": 5.45, "Hartree–Fock": 5.5, "MP2": 5.42, "CCSD(T)": 5.45, "ZBL": 5.58, "Kr–C": 4.93, "Molière": 5.37}, "formulas'_errors_in_%_of_r²SCAN's_area": {"ZBL": 2.6, "Kr–C": -9.3, "Molière": -1.2}, "nuclear_stopping": {"Cd on Sn": {"energy_in_the_laboratory_eV": 195, "eV_Å²": {"r²SCAN": 529.0, "ZBL": 542.0}}, "Sn on Cd": {"energy_in_the_laboratory_eV": 206, "eV_Å²": {"r²SCAN": 558.0, "ZBL": 573.0}}}}, {"energy_eV": 300, "area_Å²": {"r²SCAN": 3.56, "LDA": 3.54, "PBE0": 3.56, "ωB97M-V": 3.57, "Hartree–Fock": 3.6, "MP2": 3.57, "CCSD(T)": 3.58, "ZBL": 3.48, "Kr–C": 3.18, "Molière": 3.59}, "formulas'_errors_in_%_of_r²SCAN's_area": {"ZBL": -2.4, "Kr–C": -10.8, "Molière": 0.9}, "nuclear_stopping": {"Cd on Sn": {"energy_in_the_laboratory_eV": 584, "eV_Å²": {"r²SCAN": 1040.0, "ZBL": 1020.0}}, "Sn on Cd": {"energy_in_the_laboratory_eV": 617, "eV_Å²": {"r²SCAN": 1100.0, "ZBL": 1070.0}}}}, {"energy_eV": 1000, "area_Å²": {"r²SCAN": 1.99, "LDA": 1.98, "PBE0": 1.99, "ωB97M-V": 1.99, "Hartree–Fock": 2.0, "ZBL": 1.94, "Kr–C": 1.81, "Molière": 2.12}, "formulas'_errors_in_%_of_r²SCAN's_area": {"ZBL": -2.3, "Kr–C": -9.2, "Molière": 6.5}, "nuclear_stopping": {"Cd on Sn": {"energy_in_the_laboratory_eV": 1947, "eV_Å²": {"r²SCAN": 1940.0, "ZBL": 1890.0}}, "Sn on Cd": {"energy_in_the_laboratory_eV": 2056, "eV_Å²": {"r²SCAN": 2040.0, "ZBL": 2000.0}}}}, {"energy_eV": 3000, "area_Å²": {"r²SCAN": 1.09, "LDA": 1.08, "PBE0": 1.09, "ωB97M-V": 1.09, "Hartree–Fock": 1.09, "ZBL": 1.06, "Kr–C": 0.988, "Molière": 1.17}, "formulas'_errors_in_%_of_r²SCAN's_area": {"ZBL": -2.9, "Kr–C": -9.1, "Molière": 7.8}, "nuclear_stopping": {"Cd on Sn": {"energy_in_the_laboratory_eV": 5841, "eV_Å²": {"r²SCAN": 3170.0, "ZBL": 3080.0}}, "Sn on Cd": {"energy_in_the_laboratory_eV": 6168, "eV_Å²": {"r²SCAN": 3350.0, "ZBL": 3250.0}}}}]}, "electronic_states": {"about": "In r²SCAN. The screening is the energy as a share of the bare nuclei's repulsion. The spin is the excess of electrons with one spin over those with the other, or 2S. Where S² is well over S(S + 1), the determinant mixes several spin states, and its spin needn't be the true ground state's. Other methods' spins are given where their lowest configuration's differs. A dipole is positive if the second atom's end is. The next configuration's energy is over the lowest's, and is given only where one that was run lies within 1 eV. It has to differ in its numbers of σ, π, δ or φ electrons, or of doubly filled orbitals.", "values": [{"distance_Å": 0.35, "screening": 0.0917, "electrons": "36 σ, 38 π, 20 δ, 4 φ", "spin": 2, "S²": 2.02, "highest_filled_level_eV": -4.97, "dipole_D": -0.91, "starts_tried": 21}, {"distance_Å": 0.4, "screening": 0.0726, "electrons": "36 σ, 38 π, 20 δ, 4 φ", "spin": 2, "S²": 2.02, "highest_filled_level_eV": -4.93, "dipole_D": -1.02, "starts_tried": 13}, {"distance_Å": 0.45, "screening": 0.0592, "electrons": "36 σ, 38 π, 20 δ, 4 φ", "spin": 2, "S²": 2.02, "highest_filled_level_eV": -5.34, "dipole_D": -1.19, "starts_tried": 24}, {"distance_Å": 0.5, "screening": 0.0491, "electrons": "36 σ, 40 π, 20 δ, 2 φ", "spin": 0, "S²": 1.0, "highest_filled_level_eV": -6.16, "dipole_D": -1.54, "spin_in_other_methods": {"LDA": 2, "PBE0": 2, "ωB97M-V": 2, "Hartree–Fock": 2}, "next_configuration_eV": 0.81, "starts_tried": 28}, {"distance_Å": 0.6, "screening": 0.0335, "electrons": "38 σ, 40 π, 20 δ", "spin": 0, "S²": 0.0, "highest_filled_level_eV": -4.4, "dipole_D": 0.6, "starts_tried": 18}, {"distance_Å": 0.7, "screening": 0.0225, "electrons": "38 σ, 44 π, 16 δ", "spin": 0, "S²": 0.0, "highest_filled_level_eV": -4.11, "dipole_D": 0.56, "starts_tried": 18}, {"distance_Å": 0.8, "screening": 0.0155, "electrons": "38 σ, 44 π, 16 δ", "spin": 0, "S²": 0.0, "highest_filled_level_eV": -6.6, "dipole_D": 0.87, "starts_tried": 7}, {"distance_Å": 0.9, "screening": 0.011, "electrons": "38 σ, 44 π, 16 δ", "spin": 0, "S²": 0.0, "highest_filled_level_eV": -6.78, "dipole_D": 0.89, "starts_tried": 6}, {"distance_Å": 1.0, "screening": 0.00798, "electrons": "38 σ, 44 π, 16 δ", "spin": 0, "S²": 0.0, "highest_filled_level_eV": -7.06, "dipole_D": 0.42, "starts_tried": 6}, {"distance_Å": 1.1, "screening": 0.00576, "electrons": "38 σ, 44 π, 16 δ", "spin": 0, "S²": 0.0, "highest_filled_level_eV": -5.65, "dipole_D": -0.68, "spin_in_other_methods": {"Hartree–Fock": 2}, "next_configuration_eV": 0.22, "starts_tried": 11}, {"distance_Å": 1.2, "screening": 0.00406, "electrons": "39 σ, 43 π, 16 δ", "spin": 2, "S²": 2.01, "highest_filled_level_eV": -5.12, "dipole_D": 0.11, "next_configuration_eV": 0.4, "starts_tried": 11}, {"distance_Å": 1.3, "screening": 0.00283, "electrons": "40 σ, 42 π, 16 δ", "spin": 2, "S²": 2.01, "highest_filled_level_eV": -5.2, "dipole_D": 0.42, "next_configuration_eV": 0.32, "starts_tried": 11}, {"distance_Å": 1.4, "screening": 0.00197, "electrons": "40 σ, 42 π, 16 δ", "spin": 2, "S²": 2.01, "highest_filled_level_eV": -5.4, "dipole_D": 0.07, "next_configuration_eV": 0.8, "starts_tried": 10}, {"distance_Å": 1.5, "screening": 0.00137, "electrons": "40 σ, 42 π, 16 δ", "spin": 2, "S²": 2.01, "highest_filled_level_eV": -5.55, "dipole_D": -0.24, "starts_tried": 13}, {"distance_Å": 1.6, "screening": 0.00095, "electrons": "40 σ, 42 π, 16 δ", "spin": 2, "S²": 2.01, "highest_filled_level_eV": -5.44, "dipole_D": -0.52, "starts_tried": 13}, {"distance_Å": 1.8, "screening": 0.00044, "electrons": "40 σ, 42 π, 16 δ", "spin": 2, "S²": 2.01, "highest_filled_level_eV": -5.14, "dipole_D": -0.98, "starts_tried": 14}, {"distance_Å": 2.0, "screening": 0.000179, "electrons": "40 σ, 42 π, 16 δ", "spin": 2, "S²": 2.01, "highest_filled_level_eV": -4.91, "dipole_D": -1.35, "next_configuration_eV": 1.0, "starts_tried": 14}, {"distance_Å": 2.2, "screening": 4.37e-05, "electrons": "40 σ, 42 π, 16 δ", "spin": 2, "S²": 2.01, "highest_filled_level_eV": -4.71, "dipole_D": -1.64, "next_configuration_eV": 0.99, "starts_tried": 16}, {"distance_Å": 2.4, "screening": -2.38e-05, "electrons": "40 σ, 42 π, 16 δ", "spin": 2, "S²": 2.01, "highest_filled_level_eV": -4.55, "dipole_D": -1.86, "starts_tried": 16}, {"distance_Å": 2.6, "screening": -5.36e-05, "electrons": "40 σ, 42 π, 16 δ", "spin": 2, "S²": 2.02, "highest_filled_level_eV": -4.41, "dipole_D": -2.01, "next_configuration_eV": 0.85, "starts_tried": 16}]}, "convergence_with_the_basis": [{"distance_Å": 0.5, "r²SCAN_eV": {"double_zeta": 3423.8, "triple_zeta": 3392.0, "quadruple_zeta": 3370.4}, "triple_over_quadruple_in_%": 0.6}, {"distance_Å": 1.0, "r²SCAN_eV": {"double_zeta": 280.7, "triple_zeta": 275.7, "quadruple_zeta": 274.6}, "triple_over_quadruple_in_%": 0.4}, {"distance_Å": 1.5, "r²SCAN_eV": {"double_zeta": 32.06, "triple_zeta": 31.6, "quadruple_zeta": 31.49}, "triple_over_quadruple_in_%": 0.3}, {"distance_Å": 2.0, "r²SCAN_eV": {"double_zeta": 3.212, "triple_zeta": 3.09, "quadruple_zeta": 3.067}, "triple_over_quadruple_in_%": 0.7}], "against_VASP": {"about": "How close VASP's PAW files can come. These are other runs than those above: r²SCAN without spin and with Fermi smearing of 0.3 eV, for the pair and its atoms, so that both codes treat spin and occupations alike. The values are free energies. VASP had its PBE-made files, a cubic box of 11 Å and the stated cutoff. Its error is against PySCF with all electrons, and includes those of its frozen cores, its overlapping spheres, its cutoff and its box, and that of PySCF's basis. The box's reached 3.5% in tests with Cs, at 3 eV. VASP's error is given as a percentage only where the all-electron repulsion is over 3 eV. A null is a run that didn't converge or finish, as VASP's may not where its spheres overlap far.", "values": [{"distance_Å": 1.1, "all_electrons_eV": 180.7, "VASP_eV": {"Cd and Sn at 400 eV": 51.98, "Cd and Sn_d at 400 eV": 111.0, "Cd_sv_GW and Sn_sv_GW at 900 eV": 177.2}, "error_in_%": {"Cd and Sn at 400 eV": -71.2, "Cd and Sn_d at 400 eV": -38.6, "Cd_sv_GW and Sn_sv_GW at 900 eV": -1.9}}, {"distance_Å": 1.2, "all_electrons_eV": 116.7, "VASP_eV": {"Cd and Sn at 400 eV": 36.87, "Cd and Sn_d at 400 eV": 75.88, "Cd_sv_GW and Sn_sv_GW at 900 eV": 113.8}, "error_in_%": {"Cd and Sn at 400 eV": -68.4, "Cd and Sn_d at 400 eV": -35.0, "Cd_sv_GW and Sn_sv_GW at 900 eV": -2.5}}, {"distance_Å": 1.3, "all_electrons_eV": 75.32, "VASP_eV": {"Cd and Sn at 400 eV": 27.11, "Cd and Sn_d at 400 eV": 53.12, "Cd_sv_GW and Sn_sv_GW at 900 eV": 74.52}, "error_in_%": {"Cd and Sn at 400 eV": -64.0, "Cd and Sn_d at 400 eV": -29.5, "Cd_sv_GW and Sn_sv_GW at 900 eV": -1.1}}, {"distance_Å": 1.4, "all_electrons_eV": 48.8, "VASP_eV": {"Cd and Sn at 400 eV": 20.61, "Cd and Sn_d at 400 eV": 37.77, "Cd_sv_GW and Sn_sv_GW at 900 eV": 48.84}, "error_in_%": {"Cd and Sn at 400 eV": -57.8, "Cd and Sn_d at 400 eV": -22.6, "Cd_sv_GW and Sn_sv_GW at 900 eV": 0.1}}, {"distance_Å": 1.5, "all_electrons_eV": 31.74, "VASP_eV": {"Cd and Sn at 400 eV": 15.96, "Cd and Sn_d at 400 eV": 26.9, "Cd_sv_GW and Sn_sv_GW at 900 eV": 31.86}, "error_in_%": {"Cd and Sn at 400 eV": -49.7, "Cd and Sn_d at 400 eV": -15.2, "Cd_sv_GW and Sn_sv_GW at 900 eV": 0.4}}, {"distance_Å": 1.6, "all_electrons_eV": 20.65, "VASP_eV": {"Cd and Sn at 400 eV": 12.31, "Cd and Sn_d at 400 eV": 18.92, "Cd_sv_GW and Sn_sv_GW at 900 eV": 20.72}, "error_in_%": {"Cd and Sn at 400 eV": -40.4, "Cd and Sn_d at 400 eV": -8.4, "Cd_sv_GW and Sn_sv_GW at 900 eV": 0.3}}, {"distance_Å": 1.8, "all_electrons_eV": 8.569, "VASP_eV": {"Cd and Sn at 400 eV": 6.723, "Cd and Sn_d at 400 eV": 8.671, "Cd_sv_GW and Sn_sv_GW at 900 eV": 8.564}, "error_in_%": {"Cd and Sn at 400 eV": -21.5, "Cd and Sn_d at 400 eV": 1.2, "Cd_sv_GW and Sn_sv_GW at 900 eV": -0.1}}, {"distance_Å": 2.0, "all_electrons_eV": 3.204, "VASP_eV": {"Cd and Sn at 400 eV": 2.951, "Cd and Sn_d at 400 eV": 3.345, "Cd_sv_GW and Sn_sv_GW at 900 eV": 3.187}, "error_in_%": {"Cd and Sn at 400 eV": -7.9, "Cd and Sn_d at 400 eV": 4.4, "Cd_sv_GW and Sn_sv_GW at 900 eV": -0.5}}, {"distance_Å": 2.2, "all_electrons_eV": 0.802, "VASP_eV": {"Cd and Sn at 400 eV": 0.783, "Cd and Sn_d at 400 eV": 0.85, "Cd_sv_GW and Sn_sv_GW at 900 eV": 0.79}}, {"distance_Å": 2.4, "all_electrons_eV": -0.234, "VASP_eV": {"Cd and Sn at 400 eV": -0.238, "Cd and Sn_d at 400 eV": -0.218, "Cd_sv_GW and Sn_sv_GW at 900 eV": -0.239}}]}, "run_times": ["a free atom's levels in PySCF, in r²SCAN and then Hartree–Fock, to choose its frozen core, 2 runs (1 atoms): 3 to 9 s each on 16 vCPUs (AMD EPYC).", "all-electron runs of a free atom in PySCF: a search of its configurations in r²SCAN, and then LDA, PBE0, ωB97M-V, Hartree–Fock, MP2 and CCSD(T), 2 runs (1 atoms): 19 to 31 s each on 16 vCPUs (AMD EPYC, Intel Xeon).", "all-electron runs of the pair at each distance in PySCF: a search of its configurations in r²SCAN, and then LDA, PBE0, ωB97M-V, Hartree–Fock, MP2 and CCSD(T) (2 atoms): 3,226 s on 32 vCPUs (AMD EPYC).", "a search of the pair's configurations, in all-electron Hartree–Fock in PySCF (2 atoms): 2,091 s on 16 vCPUs (AMD EPYC).", "all-electron r²SCAN single points without spin in PySCF, of the pair and its atoms (2 atoms): 173 s on 16 vCPUs (AMD EPYC)."]}